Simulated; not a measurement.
{"formula": "Ni2FeGeO6", "space_group": "P1", "property": "magnetic ground state among collinear orders", "method": {"name": "r²SCAN+U (U = 2.4 eV on Ni and 2.5 eV on Fe)", "program": "dft", "known_error": "On oxides and halides with a U in our tests, it told rightly whether a magnet has a net moment or is an antiferromagnet in 158 of 184, missed measured ordered moments by 0.3 μB on average, and gave an order to 10 of 11 that really have none. Its competing phases and elements may have used one too. Put on one zero, their energies agreed within 0.13 meV per atom in nine of ten, but about one magnetic run in fifty ended in another state."}, "notes": ["The moments are spins alone, and a site's is that within a sphere whose radius is about 0.4 of its atom's shortest bond.", "A label such as Ni1 counts that element's sites, in the structure's order.", "In our tests on oxides, the gap in r²SCAN with a U missed measured ones by 0.5 eV on average, and was about as often too wide as too narrow."], "caution": "Some of these results are doubtful; see the notes after them.", "values": {"magnetic_order": "antiferromagnetic", "kind_of_order_is_decided_in_this_method": true, "net_moment_μB_per_formula_unit": 0.0, "site_moments_μB": {"Ni1": [1.08, -1.08], "Ni2": [1.63, -1.63], "Fe": [3.91, -3.91], "O1": [0.04, -0.04], "O2": [0.11, -0.11], "O3": [0.11, -0.11], "O4": [0.09, -0.09], "O5": [0.04, -0.04], "O6": [0.08, -0.08]}, "list_of_orders": [{"order": "the ground state's order (spins opposed in none of the Fe–Ni1 pairs at 2.75 Å, half of the Fe–Ni2 pairs at 2.91 Å, none at 2.97 Å, none of the Ni1–Ni2 pairs at 3.70 Å and all at 3.82 Å)", "energy_meV_per_magnetic_atom": -13.8}, {"order": "spins opposed in all of the Fe–Ni1 pairs at 2.75 Å, half of the Fe–Ni2 pairs at 2.91 Å, none at 2.97 Å, none of the Ni1–Ni2 pairs at 3.70 Å and all at 3.82 Å", "energy_meV_per_magnetic_atom": -6.7}, {"order": "spins opposed in none of the Fe–Ni1 pairs at 2.75 Å, none of the Fe–Ni2 pairs at 2.91 Å, all at 2.97 Å, half of the Ni1–Ni2 pairs at 3.70 Å and all at 3.82 Å", "energy_meV_per_magnetic_atom": -5.8}, {"order": "Fe opposed to Ni (spins opposed in all of the Fe–Ni1 pairs at 2.75 Å, all of the Fe–Ni2 pairs at 2.91 Å, all at 2.97 Å, none of the Ni1–Ni2 pairs at 3.70 Å and none at 3.82 Å)", "energy_meV_per_magnetic_atom": -5.2}, {"order": "parallel spins", "energy_meV_per_magnetic_atom": 0}]}, "structure": {"cell": {"a": 4.903, "b": 4.94, "c": 5.297, "alpha": 62.76, "beta": 89.77, "gamma": 61.31}, "sites": [["Ni", "1a", 0, 0, 0], ["Ni", "1a", 0.4908, 0.0209, 0.4693], ["Fe", "1a", 0.2074, 0.5914, 0.6063], ["Ge", "1a", 0.6923, 0.6103, 0.0765], ["O", "1a", 0.0664, 0.1421, 0.2629], ["O", "1a", 0.2937, 0.1032, 0.7978], ["O", "1a", 0.4214, 0.5109, 0.2845], ["O", "1a", 0.5954, 0.512, 0.7916], ["O", "1a", 0.798, 0.797, 0.2692], ["O", "1a", 0.9008, 0.8094, 0.7978]], "relaxed_in": "r²SCAN+U (U = 2.4 eV on Ni and 2.5 eV on Fe)", "starting_structure": "a calculated one from the Alexandria database"}, "ground_state": {"method": "r²SCAN+U", "program": "dft", "energy_above_hull_meV_per_atom": 69}, "notes_on_the_results": {"notes": ["By their coarse meshes of k-points, the list's energies can be several meV off.", "Spins are parallel out to 2.89 Å, and opposed in all of the Fe–Ni2 pairs at 2.92 Å and in none at 2.97 Å. The spins form (010) layers 1.6 to 2.2 Å apart, two up and two down.", "This is the lowest state found from 33 collinear starts. The list's distances and energies, per Ni or Fe atom, are from rougher runs with fewer k-points, on the structure relaxed from parallel spins. With the two compared states relaxed and with the full k-points, this state lies 15.1 meV per Ni or Fe atom below parallel spins. The list leaves out further states, from −5.5 up.", "The electrons with a U may settle in several states, and this is the lowest that a search found in this cell."]}}